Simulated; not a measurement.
{"formula": "FeAl3Si2", "space_group": "I4cm", "property": "orbital make-up of the electronic states", "method": {"name": "r²SCAN, with Löwdin's projections of the states", "program": "our DFT code", "known_error": "In our tests on 61 crystals, our DFT code and VASP agreed within 0.05 eV on a centre and 1 point on a share nine times in ten, but another choice of orbitals often changes a share by 10 to 60% of itself, and typically moves a centre by 0.1 eV, or by 0.3 for an early metal's d and 0.7 for a metal's p."}, "notes": ["Our DFT code projects the states on free atoms' orbitals, made orthogonal by Löwdin's method, and our own script averages over energy, so counts and shares are approximate.", "A shell's centre is the mean energy of the middle 80% of its filled states, over all its element's atoms, and its marks are the means around their 10% and 90% points. Its count includes its share of the bonds, so a formally empty shell has one too.", "Energies are from the Fermi level, and states are counted down to −12 eV, or −17 for Al 3p and Si 3p. A shell may have gaps between its marks, so its centre is a mean and needn't be a level. Weight in a distant band can pull a mark far out, and the centre too.", "Densities of states are of both spins, and are converged to about 5%, except beside narrow peaks and in dips. Those at the Fermi level are averaged over about 0.1 eV, so beside a steep edge they take in its tail.", "The rest of the states lies in shells that aren't named, such as most elements' outer s, or in no orbital, as between the atoms. Most metals' empty p shells aren't projected on, so their neighbours' counts and shares take in part of that weight.", "The remaining notes are on the crystal's structure and ground state.", "r²SCAN puts the magnetic metals Cr, Fe and Co too low in energy beside many of their compounds, so one that has been made can seem unstable, most of all where that element is among its competing phases."], "caution": "The crystal's structure or ground state is in some doubt; see the notes after the results.", "structure": {"cell": {"a": 6.017, "c": 9.469}, "sites": [["Fe", "4a", 0, 0, 0], ["Al", "4a", 0, 0, 0.2431], ["Al", "8c", 0.1622, 0.6622, 0.3911], ["Si", "8c", 0.1463, 0.6463, 0.0992]], "relaxed_in": "r²SCAN", "starting_structure": "a calculated one from the Alexandria database"}, "values": {"filled_shells": {"Fe 3d": {"electrons_per_atom": 7.2, "centre_eV": -2.08, "lower_mark_eV": -4.2, "upper_mark_eV": -0.8}, "Al 3p": {"electrons_per_atom": 2.1, "centre_eV": -4.82, "lower_mark_eV": -10.2, "upper_mark_eV": -1.2}, "Si 3p": {"electrons_per_atom": 2.8, "centre_eV": -4.27, "lower_mark_eV": -8.7, "upper_mark_eV": -1.3}}, "states_at_the_fermi_level_per_eV_per_atom": 0.19, "mean_states_per_eV_per_atom_in_ranges_from_the_fermi_level": {"−1.5 to 0 eV": 0.45, "−0.3 to 0 eV": 0.28, "0 to 0.3 eV": 0.22, "0 to 1.5 eV": 0.31}, "shares_at_the_fermi_level_percent": {"Al 3p": 32, "Fe 3d": 31, "Si 3p": 10, "the rest": 27}, "states_at_the_fermi_level_per_eV_per_atom_of_its_element": {"Fe 3d": 0.34, "Al 3p": 0.12, "Si 3p": 0.058}}, "ground_state": {"method": "r²SCAN", "program": "our DFT code", "energy_above_hull_meV_per_atom": 38, "magnetic_order": "none"}, "notes_on_the_results": {"notes": ["Within 1.5 eV of the Fermi level the density of states, per eV and atom and averaged over about 0.1 eV, is highest (0.83) at −1.00 eV. Within 1.5 eV of the Fermi level it is lowest (0.16) at +0.05 eV.", "The remaining notes are on the crystal's structure and ground state.", "Another structure of this formula, one from the Materials Project in space group Pbcn, lies 22 meV per atom below the crystal."]}, "run_times": {"this_property": ["Our DFT code, r²SCAN single point with density of states (12 atoms, 8×8×8 k-mesh, 14×14×14 k-mesh for the density of states): 23 s on 16 vCPUs (AMD EPYC)."]}}